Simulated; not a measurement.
{"formula": "C6H6ClN3O2", "space_group": "Pc", "property": "refractive index and optical absorption", "method": {"name": "r²SCAN+rVV10 by independent particles, moved to HSE06's gap, without excitons, local fields, phonons or spin–orbit coupling", "program": "dft", "known_error": "In our tests on three crystals of molecules or rare-gas atoms the refractive index was 6 to 9% too high, partly because their relaxed cells are denser than the measured ones."}, "notes": ["Local fields, which are strong in a molecule or a molecular ion, would lower the index most along its bonds, and can halve the birefringence, though they hardly changed a carbonate's.", "The onsets rest on HSE06's gap, which is too narrow in such crystals, and leave out excitons, which lower a real edge and so take back much of that error, or reverse it. In our two tests, that gap lay 0.3 and 0.4 eV above the measured edge of absorption.", "Coordinates of k are in the reciprocal axes of the conventional cell.", "The remaining notes are on the crystal's structure and ground state.", "In a crystal of molecules, the gap in r²SCAN+rVV10 was typically 35 to 45% narrower than by G₀W₀ in our tests."], "structure": {"cell": {"a": 3.722, "b": 9.926, "c": 9.722, "beta": 96.65}, "sites": [["C", "2a", 0, 0.0138, 0], ["C", "2a", 0.1499, 0.4195, 0.0787], ["C", "2a", 0.2744, 0.1814, 0.1472], ["C", "2a", 0.3188, 0.3265, 0.1706], ["C", "2a", 0.3839, 0.4107, 0.7124], ["C", "2a", 0.531, 0.3788, 0.2903], ["H", "2a", -0.0185, 0.3872, -0.014], ["H", "2a", 0.2569, 0.0351, 0.4893], ["H", "2a", 0.6874, 0.2007, 0.3717], ["H", "2a", 0.828, 0.0128, 0.9017], ["H", "2a", 0.8706, 0.3441, 0.4674], ["H", "2a", 0.8711, 0.0358, 0.5816], ["O", "2a", 0.0544, 0.154, 0.0324], ["O", "2a", 0.419, 0.0939, 0.2233], ["N", "2a", 0.1762, 0.4472, 0.5979], ["N", "2a", 0.5603, 0.486, 0.808], ["N", "2a", 0.7064, 0.3012, 0.3868], ["Cl", "2a", 0.425, 0.2379, 0.737]], "relaxed_in": "r²SCAN+rVV10", "starting_structure": "a measured one from the Crystallography Open Database"}, "values": {"refractive_index_at_long_wavelengths": 1.78, "electronic_permittivity": 3.17, "refractive_index_at_589_nm": 1.83, "refractive_index_at_589_nm_by_polarisation": {"at 32° from a": 1.51, "at 38° from c": 1.9, "along b": 2.02}, "birefringence_at_long_wavelengths": 0.453, "birefringence_at_589_nm": 0.51, "abbe_number": 22, "onset_of_direct_absorption_at_1_per_μm_eV": 4.15, "onset_above_band_gap_eV": 0.0, "onset_of_direct_absorption_at_10_per_μm_eV": 4.41, "direct_absorption_at_589_nm_per_μm": 0, "efficiency_of_an_ideal_solar_cell_0.5_μm_thick_by_direct_absorption_percent": 0.0}, "ground_state": {"method": "r²SCAN+rVV10", "program": "dft", "energy_above_hull_meV_per_atom": 247, "magnetic_order": "none"}, "notes_on_the_results": {"notes": ["Every transition is moved up by 0.84 eV, which makes the least direct gap 4.15 eV, as in HSE06. That is also its band gap.", "The transition across r²SCAN+rVV10's least direct gap, at the zone-boundary point k = (0.5, 0.5, 0), is weak: its Kane energy 2|p|²/m is 0.51 eV, as a mean over polarisations. The first transition at that point whose mean Kane energy is 1 eV or more lies 1.41 eV higher.", "Some polarisation reaches 1 per μm at 4.15 eV, and at 4.44 eV all of them do, a spread of 0.29 eV. The first polarisation lies along b and the last at 24° from c, 90° apart.", "Up to 11 eV, the mean ε₂, smoothed by 0.1 eV, has peaks of 2.7 at 4.7 eV, 5.9 at 5.6 eV, 1.9 at 6.9 eV and 1.6 at 8.1 eV.", "The remaining notes are on the crystal's structure and ground state.", "Its volume ends 8% smaller than in the measured structure from which it began. The calculation leaves out thermal and zero-point expansion."]}, "run_times": {"this_property": ["HSE06 single point with band energies (36 atoms, 20 k-points, bands at 6 k-points): 25 s on 16 vCPUs (AMD EPYC).", "r²SCAN+rVV10 single point with independent-particle optics (36 atoms, 48 k-points, 151 bands, k·p interpolation between the k-points): 17 s on 16 vCPUs (AMD EPYC).", "r²SCAN+rVV10 single point with independent-particle optics (36 atoms, 48 k-points, 1 k-point for the optics, 51 empty bands): 25 s on 16 vCPUs (Intel Xeon).", "Together these used 18 vCPU-minutes."]}}